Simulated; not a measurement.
{"series": "Core levels after adsorption of TaCl5 on hydroxylated crystalline oxides", "what_changes": "the oxide", "about": "These values are gathered from the members' own records, and the series may have further members that aren't given here. A pair of members is compared in the methods that have both. The methods disagree on it if two put it in opposite orders, each by more than any stated margin, and it's otherwise too close to tell if one is within that margin. Signs are counted likewise. A percentage is null where the mean size is within the margin. Agreement between methods doesn't show that they're right.", "quantities": [{"quantity": "Ta 4f7/2 binding energy from the clean face's vacuum level, in eV", "methods_and_checks": ["Plane-wave PAW DFT in VASP 6.6.1, as the difference of total energies with and without a core hole, corrected on a surface for the hole's periodic images. Each functional takes the same structure, which r²SCAN+rVV10 in our DFT code relaxed, mostly from a learned potential's proposal. Each element's binding energies are tied to one measured line, so the functionals' agreement on their size shows little, and it's their changes between members that test them. The runs have a frozen core, and on our test molecules r²SCAN's 2p shifts of Al, Si, P and S were on average 6 to 7% larger than all-electron PySCF's, by up to 0.6 eV, and some metals' were off by as large a share or more. A small shift whose initial- and final-state parts nearly cancel can be off by a larger one. A member with unlike atoms of an element gives the sort that its note names. Unless the quantity names an element, that atom can be of another element from one member to the next, as the one that binds comes first. Outside metals each face has its own zero, its vacuum level, so a change of binding energy between faces includes that of their potentials, and spectra wouldn't show it as it stands. Members can differ in their site and coverage, and their own records have the known errors."], "members": [{"member": "hydroxylated α-Al₂O₃(0001), with 15.3 bridging OH per nm²", "note": "4f7/2 of Ta in TaCl5, bonded to 5 Cl, and to O of the surface; its own record has a doubt; its sort is unchecked against measurements. Its energy was slow to settle, probably as electrons drifted into a level that the hole pulls down, so every functional's value may include some or all of that transfer. Its values, but for PBEsol's, are from a second start, which stops sooner, with less transfer of electrons, and where a transfer is real the first may be the better.", "r²SCAN": 31.35, "HSE06": 31.45, "PBEsol": 30.67}, {"member": "α-cristobalite SiO₂(101) with 4.9 single silanols per nm²", "note": "4f7/2 of Ta in TaCl5, bonded to 5 Cl, and to O of the surface; its sort is unchecked against measurements", "r²SCAN": 33.04, "HSE06": 33.07, "PBEsol": 32.37}, {"member": "hydroxylated monoclinic ZrO₂(-111), with 4.5 bridging OH per nm²", "note": "4f7/2 of Ta in TaCl5, bonded to 5 Cl, and to O of the surface; its sort is unchecked against measurements", "r²SCAN": 31.27, "HSE06": 31.33, "PBEsol": 30.65}, {"member": "hydroxylated monoclinic HfO₂(-111), with 2.3 terminal OH and 2.3 bridging OH per nm²", "note": "4f7/2 of Ta in TaCl5, bonded to 5 Cl, and to O of the surface; its own record has a doubt; its sort is unchecked against measurements. Its energy was slow to settle, probably as electrons drifted into a level that the hole pulls down, so every functional's value may include some or all of that transfer.", "r²SCAN": 31.95, "HSE06": 32.05, "PBEsol": 31.29}], "agreement": {"margin": 0.1, "all methods": {"on_each_member's_sign": {"agree": 4, "disagree": 0}, "on_each_pair's_order": {"agree": 5, "disagree": 0, "too_close_to_tell": 1}}, "HSE06 against r²SCAN": {"on_each_member's_sign": {"agree": 4, "disagree": 0}, "on_each_pair's_order": {"agree": 5, "disagree": 0, "too_close_to_tell": 1}, "mean_difference": 0.0725, "mean_absolute_difference_as_percent_of_the_mean_size": 0.2, "mean_absolute_difference_in_changes_between_members_as_percent_of_their_mean_size": 4.2}, "PBEsol against r²SCAN": {"on_each_member's_sign": {"agree": 4, "disagree": 0}, "on_each_pair's_order": {"agree": 5, "disagree": 0, "too_close_to_tell": 1}, "mean_difference": -0.658, "mean_absolute_difference_as_percent_of_the_mean_size": 2.1, "mean_absolute_difference_in_changes_between_members_as_percent_of_their_mean_size": 3.2}}}, {"quantity": "shift from free TaCl5's Ta bonded to 5 Cl, in eV", "methods_and_checks": ["Plane-wave PAW DFT in VASP 6.6.1, as the difference of total energies with and without a core hole, corrected on a surface for the hole's periodic images. Each functional takes the same structure, which r²SCAN+rVV10 in our DFT code relaxed, mostly from a learned potential's proposal. Each element's binding energies are tied to one measured line, so the functionals' agreement on their size shows little, and it's their changes between members that test them. The runs have a frozen core, and on our test molecules r²SCAN's 2p shifts of Al, Si, P and S were on average 6 to 7% larger than all-electron PySCF's, by up to 0.6 eV, and some metals' were off by as large a share or more. A small shift whose initial- and final-state parts nearly cancel can be off by a larger one. A member with unlike atoms of an element gives the sort that its note names. Unless the quantity names an element, that atom can be of another element from one member to the next, as the one that binds comes first. Outside metals each face has its own zero, its vacuum level, so a change of binding energy between faces includes that of their potentials, and spectra wouldn't show it as it stands. Members can differ in their site and coverage, and their own records have the known errors."], "members": [{"member": "hydroxylated α-Al₂O₃(0001), with 15.3 bridging OH per nm²", "note": "4f7/2 of Ta in TaCl5, bonded to 5 Cl, and to O of the surface; counted from free TaCl5's Ta bonded to 5 Cl; its own record has a doubt; its sort is unchecked against measurements. Its energy was slow to settle, probably as electrons drifted into a level that the hole pulls down, so every functional's value may include some or all of that transfer. Its values, but for PBEsol's, are from a second start, which stops sooner, with less transfer of electrons, and where a transfer is real the first may be the better.", "r²SCAN": -2.5, "HSE06": -2.39, "PBEsol": -2.58}, {"member": "α-cristobalite SiO₂(101) with 4.9 single silanols per nm²", "note": "4f7/2 of Ta in TaCl5, bonded to 5 Cl, and to O of the surface; counted from free TaCl5's Ta bonded to 5 Cl; its sort is unchecked against measurements", "r²SCAN": -0.81, "HSE06": -0.77, "PBEsol": -0.88}, {"member": "hydroxylated monoclinic ZrO₂(-111), with 4.5 bridging OH per nm²", "note": "4f7/2 of Ta in TaCl5, bonded to 5 Cl, and to O of the surface; counted from free TaCl5's Ta bonded to 5 Cl; its sort is unchecked against measurements", "r²SCAN": -2.57, "HSE06": -2.52, "PBEsol": -2.6}, {"member": "hydroxylated monoclinic HfO₂(-111), with 2.3 terminal OH and 2.3 bridging OH per nm²", "note": "4f7/2 of Ta in TaCl5, bonded to 5 Cl, and to O of the surface; counted from free TaCl5's Ta bonded to 5 Cl; its own record has a doubt; its sort is unchecked against measurements. Its energy was slow to settle, probably as electrons drifted into a level that the hole pulls down, so every functional's value may include some or all of that transfer.", "r²SCAN": -1.9, "HSE06": -1.8, "PBEsol": -1.96}], "agreement": {"margin": 0.1, "all methods": {"on_each_member's_sign": {"agree": 4, "disagree": 0}, "on_each_pair's_order": {"agree": 5, "disagree": 0, "too_close_to_tell": 1}}, "HSE06 against r²SCAN": {"on_each_member's_sign": {"agree": 4, "disagree": 0}, "on_each_pair's_order": {"agree": 5, "disagree": 0, "too_close_to_tell": 1}, "mean_difference": 0.075, "mean_absolute_difference_as_percent_of_the_mean_size": 3.9, "mean_absolute_difference_in_changes_between_members_as_percent_of_their_mean_size": 4.4}, "PBEsol against r²SCAN": {"on_each_member's_sign": {"agree": 4, "disagree": 0}, "on_each_pair's_order": {"agree": 5, "disagree": 0, "too_close_to_tell": 1}, "mean_difference": -0.06, "mean_absolute_difference_as_percent_of_the_mean_size": 3.1, "mean_absolute_difference_in_changes_between_members_as_percent_of_their_mean_size": 2.7}}}, {"quantity": "Cl 2p3/2 binding energy from the clean face's vacuum level, in eV", "methods_and_checks": ["Plane-wave PAW DFT in VASP 6.6.1, as the difference of total energies with and without a core hole, corrected on a surface for the hole's periodic images. Each functional takes the same structure, which r²SCAN+rVV10 in our DFT code relaxed, mostly from a learned potential's proposal. Each element's binding energies are tied to one measured line, so the functionals' agreement on their size shows little, and it's their changes between members that test them. The runs have a frozen core, and on our test molecules r²SCAN's 2p shifts of Al, Si, P and S were on average 6 to 7% larger than all-electron PySCF's, by up to 0.6 eV, and some metals' were off by as large a share or more. A small shift whose initial- and final-state parts nearly cancel can be off by a larger one. A member with unlike atoms of an element gives the sort that its note names. Unless the quantity names an element, that atom can be of another element from one member to the next, as the one that binds comes first. Outside metals each face has its own zero, its vacuum level, so a change of binding energy between faces includes that of their potentials, and spectra wouldn't show it as it stands. Members can differ in their site and coverage, and their own records have the known errors."], "members": [{"member": "hydroxylated α-Al₂O₃(0001), with 15.3 bridging OH per nm²", "note": "2p3/2 of Cl in TaCl5, bonded to Ta; its own record has a doubt; its sort is unchecked against measurements", "r²SCAN": 203.25, "HSE06": 203.26, "PBEsol": 203.26}, {"member": "α-cristobalite SiO₂(101) with 4.9 single silanols per nm²", "note": "2p3/2 of Cl in TaCl5, bonded to Ta; the mean of 4 at 204.75 and 1 at 205.32 in r²SCAN; its sort is unchecked against measurements", "r²SCAN": 204.86, "HSE06": 204.89, "PBEsol": 204.84}, {"member": "hydroxylated monoclinic ZrO₂(-111), with 4.5 bridging OH per nm²", "note": "2p3/2 of Cl in TaCl5, bonded to Ta, and to Zr of the surface; its sort is unchecked against measurements", "r²SCAN": 203.41, "HSE06": 203.45, "PBEsol": 203.43}, {"member": "hydroxylated monoclinic HfO₂(-111), with 2.3 terminal OH and 2.3 bridging OH per nm²", "note": "2p3/2 of Cl in TaCl5, bonded to Ta, and to Hf of the surface; the mean of 1 at 203.80 and 1 at 204.23 in r²SCAN; its sort is unchecked against measurements", "r²SCAN": 204.01, "HSE06": 204.05, "PBEsol": 203.99}], "agreement": {"margin": 0.1, "all methods": {"on_each_member's_sign": {"agree": 4, "disagree": 0}, "on_each_pair's_order": {"agree": 6, "disagree": 0}}, "HSE06 against r²SCAN": {"on_each_member's_sign": {"agree": 4, "disagree": 0}, "on_each_pair's_order": {"agree": 6, "disagree": 0}, "mean_difference": 0.03, "mean_absolute_difference_as_percent_of_the_mean_size": 0.0, "mean_absolute_difference_in_changes_between_members_as_percent_of_their_mean_size": 1.8}, "PBEsol against r²SCAN": {"on_each_member's_sign": {"agree": 4, "disagree": 0}, "on_each_pair's_order": {"agree": 6, "disagree": 0}, "mean_difference": -0.0025, "mean_absolute_difference_as_percent_of_the_mean_size": 0.0, "mean_absolute_difference_in_changes_between_members_as_percent_of_their_mean_size": 2.8}}}, {"quantity": "shift from free TaCl5's Cl bonded to Ta, in eV", "methods_and_checks": ["Plane-wave PAW DFT in VASP 6.6.1, as the difference of total energies with and without a core hole, corrected on a surface for the hole's periodic images. Each functional takes the same structure, which r²SCAN+rVV10 in our DFT code relaxed, mostly from a learned potential's proposal. Each element's binding energies are tied to one measured line, so the functionals' agreement on their size shows little, and it's their changes between members that test them. The runs have a frozen core, and on our test molecules r²SCAN's 2p shifts of Al, Si, P and S were on average 6 to 7% larger than all-electron PySCF's, by up to 0.6 eV, and some metals' were off by as large a share or more. A small shift whose initial- and final-state parts nearly cancel can be off by a larger one. A member with unlike atoms of an element gives the sort that its note names. Unless the quantity names an element, that atom can be of another element from one member to the next, as the one that binds comes first. Outside metals each face has its own zero, its vacuum level, so a change of binding energy between faces includes that of their potentials, and spectra wouldn't show it as it stands. Members can differ in their site and coverage, and their own records have the known errors."], "members": [{"member": "hydroxylated α-Al₂O₃(0001), with 15.3 bridging OH per nm²", "note": "2p3/2 of Cl in TaCl5, bonded to Ta; counted from free TaCl5's Cl bonded to Ta (the mean of 5 such atoms, at 205.97 eV in r²SCAN, which lie from 205.54 to 206.26); its own record has a doubt; its sort is unchecked against measurements", "r²SCAN": -2.72, "HSE06": -2.75, "PBEsol": -2.71}, {"member": "α-cristobalite SiO₂(101) with 4.9 single silanols per nm²", "note": "2p3/2 of Cl in TaCl5, bonded to Ta; the mean of 4 at -1.22 and 1 at -0.64 in r²SCAN; counted from free TaCl5's Cl bonded to Ta (the mean of 5 such atoms, at 205.97 eV in r²SCAN, which lie from 205.54 to 206.26); its sort is unchecked against measurements", "r²SCAN": -1.1, "HSE06": -1.11, "PBEsol": -1.13}, {"member": "hydroxylated monoclinic ZrO₂(-111), with 4.5 bridging OH per nm²", "note": "2p3/2 of Cl in TaCl5, bonded to Ta, and to Zr of the surface; counted from free TaCl5's Cl bonded to Ta (the mean of 5 such atoms, at 205.97 eV in r²SCAN, which lie from 205.54 to 206.26); its sort is unchecked against measurements", "r²SCAN": -2.56, "HSE06": -2.55, "PBEsol": -2.53}, {"member": "hydroxylated monoclinic HfO₂(-111), with 2.3 terminal OH and 2.3 bridging OH per nm²", "note": "2p3/2 of Cl in TaCl5, bonded to Ta, and to Hf of the surface; the mean of 1 at -2.17 and 1 at -1.74 in r²SCAN; counted from free TaCl5's Cl bonded to Ta (the mean of 5 such atoms, at 205.97 eV in r²SCAN, which lie from 205.54 to 206.26); its sort is unchecked against measurements", "r²SCAN": -1.95, "HSE06": -1.95, "PBEsol": -1.97}], "agreement": {"margin": 0.1, "all methods": {"on_each_member's_sign": {"agree": 4, "disagree": 0}, "on_each_pair's_order": {"agree": 6, "disagree": 0}}, "HSE06 against r²SCAN": {"on_each_member's_sign": {"agree": 4, "disagree": 0}, "on_each_pair's_order": {"agree": 6, "disagree": 0}, "mean_difference": -0.0075, "mean_absolute_difference_as_percent_of_the_mean_size": 0.6, "mean_absolute_difference_in_changes_between_members_as_percent_of_their_mean_size": 2.4}, "PBEsol against r²SCAN": {"on_each_member's_sign": {"agree": 4, "disagree": 0}, "on_each_pair's_order": {"agree": 6, "disagree": 0}, "mean_difference": -0.0025, "mean_absolute_difference_as_percent_of_the_mean_size": 1.1, "mean_absolute_difference_in_changes_between_members_as_percent_of_their_mean_size": 3.8}}}, {"quantity": "shift from the substrate's own line, of a surface atom that the species has changed, in eV", "methods_and_checks": ["Plane-wave PAW DFT in VASP 6.6.1, as the difference of total energies with and without a core hole, corrected on a surface for the hole's periodic images. Each functional takes the same structure, which r²SCAN+rVV10 in our DFT code relaxed, mostly from a learned potential's proposal. Each element's binding energies are tied to one measured line, so the functionals' agreement on their size shows little, and it's their changes between members that test them. The runs have a frozen core, and on our test molecules r²SCAN's 2p shifts of Al, Si, P and S were on average 6 to 7% larger than all-electron PySCF's, by up to 0.6 eV, and some metals' were off by as large a share or more. A small shift whose initial- and final-state parts nearly cancel can be off by a larger one. A member with unlike atoms of an element gives the sort that its note names. Unless the quantity names an element, that atom can be of another element from one member to the next, as the one that binds comes first. Outside metals each face has its own zero, its vacuum level, so a change of binding energy between faces includes that of their potentials, and spectra wouldn't show it as it stands. Members can differ in their site and coverage, and their own records have the known errors."], "members": [{"member": "hydroxylated α-Al₂O₃(0001), with 15.3 bridging OH per nm²", "note": "1s of surface O bonded to H and Al, and to Ta of the species; its own record has a doubt; its sort is unchecked against measurements", "r²SCAN": 1.61, "HSE06": 1.65, "PBEsol": 1.47}, {"member": "α-cristobalite SiO₂(101) with 4.9 single silanols per nm²", "note": "1s of surface O bonded to H and Si, and to Ta of the species; its sort is unchecked against measurements", "r²SCAN": 1.23, "HSE06": 1.27, "PBEsol": 1.13}, {"member": "hydroxylated monoclinic ZrO₂(-111), with 4.5 bridging OH per nm²", "note": "3d5/2 of surface Zr bonded to 6 O, and to Cl of the species; its sort is unchecked against measurements", "r²SCAN": 0.5, "HSE06": 0.55, "PBEsol": 0.43}, {"member": "hydroxylated monoclinic HfO₂(-111), with 2.3 terminal OH and 2.3 bridging OH per nm²", "note": "4f7/2 of surface Hf bonded to 6 O, and to Cl of the species; its sort is unchecked against measurements", "r²SCAN": 0.21, "HSE06": 0.23, "PBEsol": 0.17}], "agreement": {"margin": 0.1, "all methods": {"on_each_member's_sign": {"agree": 4, "disagree": 0}, "on_each_pair's_order": {"agree": 6, "disagree": 0}}, "HSE06 against r²SCAN": {"on_each_member's_sign": {"agree": 4, "disagree": 0}, "on_each_pair's_order": {"agree": 6, "disagree": 0}, "mean_difference": 0.0375, "mean_absolute_difference_as_percent_of_the_mean_size": 4.2, "mean_absolute_difference_in_changes_between_members_as_percent_of_their_mean_size": 1.8}, "PBEsol against r²SCAN": {"on_each_member's_sign": {"agree": 4, "disagree": 0}, "on_each_pair's_order": {"agree": 6, "disagree": 0}, "mean_difference": -0.0875, "mean_absolute_difference_as_percent_of_the_mean_size": 9.9, "mean_absolute_difference_in_changes_between_members_as_percent_of_their_mean_size": 6.7}}}]}